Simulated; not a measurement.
{"formula": "SrCu2P2", "space_group": "P4/nmm", "property": "orbital make-up of the electronic states", "method": {"name": "r²SCAN, with Löwdin's projections of the states", "program": "our DFT code", "known_error": "In our tests on 61 crystals, our DFT code and VASP agreed within 0.05 eV on a centre and 1 point on a share nine times in ten, but another choice of orbitals often changes a share by 10 to 60% of itself, and typically moves a centre by 0.1 eV, or by 0.3 for an early metal's d and 0.7 for a metal's p."}, "notes": ["Our DFT code projects the states on free atoms' orbitals, made orthogonal by Löwdin's method, and our own script averages over energy, so counts and shares are approximate.", "A shell's centre is the mean energy of the middle 80% of its filled states, over all its element's atoms, and its marks are the means around their 10% and 90% points. Its count includes its share of the bonds, so a formally empty shell has one too.", "Energies are from the Fermi level, and states are counted down to −12 eV, or −17 for P 3p. A shell may have gaps between its marks, so its centre is a mean and needn't be a level. Weight in a distant band can pull a mark far out, and the centre too.", "Densities of states are of both spins, and are converged to about 5%, except beside narrow peaks and in dips. Those at the Fermi level are averaged over about 0.1 eV, so beside a steep edge they take in its tail.", "The rest of the states lies in shells that aren't named, such as most elements' outer s, or in no orbital, as between the atoms. Most metals' empty p shells aren't projected on, so their neighbours' counts and shares take in part of that weight.", "The empty d shell of Sr is projected on for the shares, and not for the counts.", "The d shell of Sr is wide enough to take in part of the neighbours' states, so its weight at the Fermi level can be too high."], "caution": "The crystal's structure or ground state is in some doubt; see the notes after the results.", "structure": {"origin_choice": 2, "cell": {"a": 4.167, "c": 9.672}, "sites": [["Sr", "2c", 0.25, 0.25, 0.2492], ["Cu", "2a", 0.75, 0.25, 0], ["Cu", "2c", 0.25, 0.25, 0.6202], ["P", "2b", 0.75, 0.25, 0.5], ["P", "2c", 0.25, 0.25, 0.8686]], "relaxed_in": "r²SCAN", "starting_structure": "a calculated one from the Alexandria database"}, "values": {"filled_shells": {"Cu 3d": {"electrons_per_atom": 9.7, "centre_eV": -3.31, "lower_mark_eV": -4.6, "upper_mark_eV": -1.9}, "P 3p": {"electrons_per_atom": 4.2, "centre_eV": -3.51, "lower_mark_eV": -6.0, "upper_mark_eV": -0.7}}, "states_at_the_fermi_level_per_eV_per_atom": 0.34, "mean_states_per_eV_per_atom_in_ranges_from_the_fermi_level": {"−1.5 to 0 eV": 0.47, "−0.3 to 0 eV": 0.41, "0 to 0.3 eV": 0.29, "0 to 1.5 eV": 0.16}, "shares_at_the_fermi_level_percent": {"P 3p": 57, "Cu 3d": 26, "Sr 4d": 8, "the rest": 8}, "states_at_the_fermi_level_per_eV_per_atom_of_its_element": {"Sr 4d": 0.14, "Cu 3d": 0.22, "P 3p": 0.49}}, "ground_state": {"method": "r²SCAN", "program": "our DFT code", "energy_above_hull_meV_per_atom": 36, "magnetic_order": "none"}, "notes_on_the_results": {"notes": ["Within 1.5 eV of the Fermi level the density of states, per eV and atom and averaged over about 0.1 eV, is highest (0.61) at −1.15 eV. Within 1.5 eV of the Fermi level it is lowest (0.10) at +0.90 eV.", "The remaining notes are on the crystal's structure and ground state.", "Another structure of this formula, one built by analogy with a form of SrCu₂As₂, in space group I4/mmm, lies 13 meV per atom below the crystal."]}, "run_times": {"this_property": ["Our DFT code, r²SCAN single point with density of states, 2 runs (10 atoms, 324 k-points, 1,792-point k-mesh for the density of states): 14 to 19 s each on 16 vCPUs (AMD EPYC).", "Of these, the runs added for the analysis of the shells (methods run: r²SCAN) used 3.7 vCPU-minutes.", "Of these, the runs added for the analysis of the Fermi level (methods run: r²SCAN) used 5.1 vCPU-minutes.", "A calculation may also rest on runs that weren't added for it."]}}